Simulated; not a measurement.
{"formula": "YbRhIn4", "space_group": "Pmma", "property": "optical response and colour of a metal", "method": {"name": "r²SCAN", "program": "dft", "known_error": "In our tests on 21 metals, its reflectance near 633 nm missed the measured one by 4 percentage points in the median, but by 19 to 28 in copper, TiN and AuAl₂, and in an earlier test by 38 in VN."}, "notes": ["The spectrum is that of independent particles, without local fields or spin–orbit coupling. The free electrons' damping isn't calculated, but taken as 0.1 eV. The transitions between bands are smeared by 0.1 eV, and their lifetimes, which would smooth peaks and dips, are left out.", "A reflectance is a flat surface's at normal incidence, and the colour is that of its mirror reflection in daylight. They and ε are means over polarisations. The film is free-standing and has that mean ε, and the sunlight is AM1.5G. The sphere is far smaller than the wavelength, and a value for a range is a mean over photon energy.", "Correlation, which makes the electrons of a narrow f band heavier, is left out, so the real plasma energies are probably lower. r²SCAN misplaces the f levels of Yb, so the transitions from or to them are unreliable.", "The lowest plasmon is taken as the first energy at which ε₁ rises through zero with an ε₂ under 2, or under 5 if that zero is sharp. The strongest peak of energy loss can lie far higher. Over 8 eV ε₁ often grazes zero, so the plasmon can be many eV wide, and another zero could have counted. Its energy hasn't been tested against measurement.", "The remaining notes are on the crystal's structure and ground state.", "r²SCAN binds trivalent Yb too weakly, by about 0.6 eV for each Yb atom beyond its usual error, and divalent YbCl₂ by 0.4, in our tests against measurement. It also puts Yb's filled 4f levels too high, which narrows the gap of a compound of divalent Yb or closes it."], "caution": "The crystal's structure or ground state is in some doubt; see the notes after the results.", "structure": {"cell": {"a": 8.622, "b": 4.255, "c": 7.408}, "sites": [["Yb", "2e", 0.25, 0, 0.3978], ["Rh", "2e", 0.25, 0, 0.803], ["In", "2a", 0, 0, 0], ["In", "2f", 0.25, 0.5, 0.0677], ["In", "4j", 0.0638, 0.5, 0.6843]], "relaxed_in": "r²SCAN", "starting_structure": "a calculated one from the Materials Project"}, "values": {"unscreened_plasma_energy_of_free_electrons_eV": 3.2, "least_unscreened_plasma_energy_over_polarisations_eV": 2.95, "polarisation_of_plasmon_and_onset": "along b", "lowest_plasmon_eV": 12.59, "interband_onset_eV": null, "reflectance_percent": {"450 nm": 61, "550 nm": 63, "633 nm": 63, "650 nm": 63}, "permittivity_at_633_nm": {"ε1": -2.5, "ε2": 34}, "interband_ε2": {"0.5 eV": 52, "0.75 eV": 24, "1 eV": 29, "1.25 eV": 30, "1.5 eV": 34, "2 eV": 33, "3 eV": 15, "5 eV": 6.7}, "plasmonic_quality_−ε1/ε2_at_633_nm": 0.07, "colour_CIELAB": {"L*": 83, "a*": -1, "b*": 2, "C*": 2}, "sunlight_absorbed_by_an_opaque_piece_percent": 40, "daylight_through_a_10_nm_film_percent": 14, "width_of_hyperbolic_range_eV": 0.0, "absorption_of_a_small_sphere_in_water_um2_per_um3": {"400 to 700 nm": 12, "700 to 1350 nm": 3.4}, "mean_interband_ε2_from_800_to_2500_nm": 31}, "ground_state": {"method": "r²SCAN", "program": "dft", "energy_above_hull_meV_per_atom": 26, "magnetic_order": "none"}, "notes_on_the_results": {"notes": ["The free electrons' plasma energy is 3.20 eV (3.0 along a, 3.6 along b and 2.9 along c). The plasmon is given for light polarised along b, where the crystal conducts best. That polarisation's ε₁ first rises through zero at 0.84 eV, but with an ε₂ of 18 that is too damped to count as a plasmon. The lowest zero that is sharp, or has little loss, is the plasmon at 12.59 eV.", "Up to 8 eV, the mean ε₂ of the transitions between bands has a local peak of 41 at 1.8 eV. For light polarised along b, the ε₂ of the transitions between bands is already over 1 at 0.3 eV, the lowest energy that is looked at, so no onset is given. A clear window, in which it stays under 1 just above the plasmon, is looked for only where the plasmon lies under 5 eV.", "At 633 nm, depending on the polarisation, it reflects 65% along a, 60% along b and 64% along c, a contrast of 5 points.", "The absorption of a small sphere of it in water has no strong, clear peak between 0.5 and 5 eV, but rises to 79 μm² per μm³ by 5 eV. The sphere's plasmon needs ε₁ near −3.5 and a small ε₂.", "From 0.65 eV to 0.84 eV, ε₁ is negative for one polarisation and positive for another, and that is the widest of several such stretches. But to count as hyperbolic it has to be larger in size than ε₂ in both, and no such range is 0.05 eV wide. Within that stretch it comes nearest at 0.75 eV, where ε is 6.2 + 33i along a, −12 + 21i along b and 13 + 24i along c.", "The remaining notes are on the crystal's structure and ground state.", "Spin–orbit coupling takes the ground state's density of states at the Fermi level from 0.40 to 1.76 per eV per atom. So large a change may come from a sharp peak, and is then unreliable."]}, "run_times": {"this_property": ["r²SCAN single point with independent-particle optics (12 atoms, 224 k-points, 97 empty bands): 90 min on 4 vCPUs (AMD EPYC)."]}}